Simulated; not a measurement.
{"formula": "YbAmO4", "space_group": "R-3m", "property": "relaxed structure and formation energy", "method": {"name": "r²SCAN", "program": "dft", "known_error": "On compounds of Pa to Cm in our tests, with or without rVV10, it missed over 50 measured formation enthalpies by 0.07 to 0.08 eV per atom and 147 volumes by 2.2% on average."}, "notes": ["DFT took every step of the relaxation. No distortion of lower symmetry was looked for, except any that an order of spins or orbitals brings, so the crystal may be unstable against one.", "The values with spin–orbit coupling rest on a further run, with no atom moved and the spins started along c. All the others leave it out. With Pa to Cm we haven't tested the coupling's effect on the formation energy against measurement, and it can differ much between functionals and between programs.", "The hull is built from a list of measured and predicted phases of these elements, in the same method. Most of those were relaxed by a learned potential and then loosely by DFT, which in a few left the potential's cell as it was.", "In our tests the cohesive energies of Th to Cm missed by up to 1 eV per atom.", "The density takes Am's mass number as 243.", "The states at the Fermi level are averaged over about 0.1 eV.", "A label such as O1 counts that element's sites, in the structure's order.", "The formation energy is relative to fcc Yb, distorted double hcp Am (antiferromagnetic in r²SCAN, unlike the real metal) and O₂ molecules.", "Nearly all the compounds of Am from which the hull is built are copies of like elements' compounds, so a missing competing phase is likelier than usual.", "r²SCAN binds trivalent Yb too weakly, by about 0.6 eV for each Yb atom beyond its usual error, and divalent YbCl₂ by 0.4, in our tests against measurement. It also puts Yb's filled 4f levels too high, which narrows the gap of a compound of divalent Yb or closes it.", "A partly filled 5f shell has several states in r²SCAN, and a calculation can end in one that is up to 0.1 eV per atom above the lowest, with another gap and another ranking of the magnetic orders. In our tests against measurement, r²SCAN bound trivalent americium too weakly, by about 0.8 eV for each Am atom, and tetravalent by 0.4. So it can make americium divalent where it really isn't.", "The moments on americium are the spins alone, without the orbital moment. In trivalent americium, the usual kind, the orbital moment cancels the spin, so americium may really have no moment.", "Americium has no stable isotope, so this crystal is radioactive.", "r²SCAN can give a metal moments that are too large, or that the real one lacks, and can choose the wrong order."], "caution": "Some of these results are doubtful; see the notes after them.", "values": {"formation_energy_eV_per_atom": -3.015, "energy_above_hull_meV_per_atom": 0, "cohesive_energy_eV_per_atom": 5.63, "band_gap_eV": 0.0, "states_at_fermi_level_per_eV_per_atom": 0.28, "unenhanced_sommerfeld_coefficient_mJ_per_K2_per_mol_of_atoms": 0.65, "density_g_per_cm3": 10.78, "volume_Å3_per_atom": 12.32, "magnetic_order": "ferrimagnetic", "kind_of_order_is_decided_in_this_method": true, "net_moment_μB_per_formula_unit": 3.0, "formation_energy_with_spin_orbit_eV_per_atom": -3.124, "band_gap_with_spin_orbit_eV": 0.0, "states_at_fermi_level_with_spin_orbit_per_eV_per_atom": 0.32, "dimensions_of_bonding": 3, "is_polar": false, "nearest_neighbours_Å": {"Am–O": 2.15, "Yb–O": 2.32}, "neighbours": {"Yb": "8 O (2 at 2.32 and 6 at 2.34 Å) [YbO₈ cube]", "Am": "8 O (2 at 2.15 and 6 at 2.28 Å) [AmO₈ cube]", "O1": "3 Am at 2.28 Å and 1 Yb at 2.32 Å", "O2": "1 Am at 2.15 Å and 3 Yb at 2.34 Å"}, "shortest_distances_of_other_pairs_Å": {"Yb–Am": 3.69, "Yb–Yb": 3.79, "Am–Am": 3.79}, "lowest_mixture_of_other_formulas": [{"formula": "Yb2Am3O10", "space_group": "C2/m", "share_of_atoms": 0.781, "formation_energy_eV_per_atom": -3.033, "structure_is_by_analogy": true}, {"formula": "Yb6AmO12", "space_group": "R-3", "share_of_atoms": 0.198, "formation_energy_eV_per_atom": -3.237, "structure_is_by_analogy": true}, {"formula": "O2", "space_group": "C2/m", "share_of_atoms": 0.021, "formation_energy_eV_per_atom": -0.028, "structure_is_from": "the Materials Project"}], "energy_above_that_mixture_meV_per_atom": -4}, "structure": {"cell": {"a": 3.789, "c": 17.837}, "sites": [["Yb", "3a", 0, 0, 0], ["Am", "3b", 0, 0, 0.5], ["O", "6c", 0, 0, 0.1299], ["O", "6c", 0, 0, 0.3793]], "relaxed_in": "r²SCAN", "before_relaxation": {"source": "a guess, made by putting other elements into another crystal's structure, with its cell estimated from like compounds, by learned potentials and a fit to DFT's volumes", "space_group": "R-3m", "cell": {"a": 3.807, "c": 17.712}, "sites": [["Yb", "3a", 0, 0, 0], ["Am", "3b", 0, 0, 0.5], ["O", "6c", 0, 0, 0.1304], ["O", "6c", 0, 0, 0.38]]}}, "notes_on_the_results": {"notes": ["Three compounds that might be among its lowest competing phases, Yb₅Am₅O₁₉ (structure by analogy, space group P1, with 29 atoms in its primitive cell), Yb₅Am₅O₁₉ (structure by analogy, space group Cm, with 29 atoms in its primitive cell) and Yb₆Am₃O₁₇ (structure by analogy, space group C2, with 26 atoms in its primitive cell), went uncalculated, so the energy above the hull may be too low.", "Through its 8 O, Yb shares edges with 6 Yb and 6 Am. Through its 8 O, Am shares edges with 6 Yb and 6 Am.", "Another structure of this formula, one built by analogy with a form of YUO₄, in space group P4/mmm, lies 7 meV per atom above the crystal.", "The relaxed crystal is itself among the listed phases, one built by analogy with a form of SrPuO₄.", "Its electrons could fill whole bands, but these overlap the next by at least 0.70 eV. r²SCAN puts the filled 5f levels of americium too high and the empty ones too low, which can close a gap, and then makes its magnetic order unreliable. Such salts are usually insulators, so the real crystal may well have a gap."]}, "run_times": {"relaxation_and_ground_state": ["r²SCAN single point, 6 runs (spin-polarised): from 24 s (6 atoms, 108 k-points) to 2.9 min (12 atoms, 196 k-points, light settings) on 4 vCPUs (Intel Xeon), summing to 6.7 min.", "r²SCAN single point, 4 runs (spin-polarised, light settings): from 88 s to 3.0 min (both of those: 12 atoms, 196 k-points) on 16 vCPUs (Intel Xeon), summing to 9.6 min.", "r²SCAN relaxation (6 atoms, 500 k-points, spin-polarised, 6 steps): 48 s on 16 vCPUs (Intel Xeon).", "r²SCAN single point with band energies, 3 runs (6 atoms, 1,323 k-points, spin-polarised): from 30 s (bands at 300 k-points) to 77 s (bands at 516 k-points) on 16 vCPUs (Intel Xeon), summing to 2.5 min.", "r²SCAN single point with band energies, 3 runs (6 atoms, 1,323 k-points, spin-polarised): from 72 s (bands at 8 k-points) to 2.2 min (bands at 49 k-points) on 4 vCPUs (Intel Xeon), summing to 5.5 min.", "r²SCAN single point with density of states (6 atoms, 256 k-points, 2,048-point k-mesh for the density of states, spin-polarised): 70 s on 4 vCPUs (Intel Xeon).", "r²SCAN+SOC single point with density of states (6 atoms, 256 k-points, 2,048-point k-mesh for the density of states): 3.1 min on 16 vCPUs (Intel Xeon).", "Together these used 5.2 vCPU-hours."]}}